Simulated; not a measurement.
{"formula": "Ba2Pd6PtP", "space_group": "C2/m", "property": "relaxed structure and formation energy", "method": {"name": "r²SCAN", "program": "dft", "known_error": "On alloys and other crystals with few anions or none in our tests, it missed measured formation enthalpies by 0.05 eV per atom and volumes by 1.5% on average. Its competing phases and elements may have used any of our builds. Put on one zero, their energies agreed within 0.13 meV per atom in nine of ten, but about one magnetic run in fifty ended in another state."}, "notes": ["A learned potential took the relaxation's first steps, and DFT finished it. No distortion of lower symmetry was looked for, except any that an order of spins or orbitals brings, so the crystal may be unstable against one.", "The values with spin–orbit coupling rest on a further run, with no atom moved. All the others leave it out.", "The hull is built from a list of measured and predicted phases of these elements, in the same method. Most of those were relaxed by a learned potential and then loosely by DFT, which in a few left the potential's cell as it was.", "In our tests the cohesive energies of 22 transition metals missed by 0.4 eV per atom on average, and a compound carries its elements' errors in proportion.", "The states at the Fermi level are averaged over about 0.1 eV.", "A label such as Pd1 counts that element's sites, in the structure's order.", "Our list of phases has no other structure of this formula, so none was compared."], "values": {"formation_energy_eV_per_atom": -0.633, "energy_above_hull_meV_per_atom": 41, "cohesive_energy_eV_per_atom": 4.41, "band_gap_eV": 0.0, "states_at_fermi_level_per_eV_per_atom": 0.41, "unenhanced_sommerfeld_coefficient_mJ_per_K2_per_mol_of_atoms": 0.97, "density_g_per_cm3": 8.91, "volume_Å3_per_atom": 21.24, "magnetic_order": "none", "formation_energy_with_spin_orbit_eV_per_atom": -0.624, "band_gap_with_spin_orbit_eV": 0.0, "states_at_fermi_level_with_spin_orbit_per_eV_per_atom": 0.43, "dimensions_of_bonding": 3, "is_polar": false, "nearest_neighbours_Å": {"Pd–P": 2.3, "Pd–Pt": 2.7, "Ba–Pd": 3.19}, "neighbours": {"Ba": "11 Pd at 3.19 to 3.74 Å and 2 Pt at 3.48 Å", "Pd1": "1 P at 2.37 Å, 1 Pt at 2.70 Å, 4 Pd (2 at 2.72 and 2 at 2.73 Å) and 3 Ba (2 at 3.19 and 1 at 3.56 Å) [2 more Pd at 3.50 Å]", "Pd2": "1 P at 2.30 Å, 1 Pt at 2.70 Å, 4 Pd at 2.72 to 2.88 Å and 4 Ba at 3.27 to 3.74 Å [1 more Pd at 3.58 Å]", "Pt": "6 Pd at 2.70 Å and 4 Ba at 3.48 Å", "P": "6 Pd (4 at 2.30 and 2 at 2.37 Å)"}, "lowest_mixture_of_other_formulas": [{"formula": "Ba2Pd8P", "space_group": "Amm2", "share_of_atoms": 0.587, "formation_energy_eV_per_atom": -0.593, "structure_is_by_analogy": true}, {"formula": "BaPd3P", "space_group": "I4_1md", "share_of_atoms": 0.233, "formation_energy_eV_per_atom": -0.837, "structure_is_from": "OQMD"}, {"formula": "Ba3Pd2Pt7", "space_group": "R-3m", "share_of_atoms": 0.16, "formation_energy_eV_per_atom": -0.713, "structure_is_from": "Alexandria"}, {"formula": "BaPdPt", "space_group": "Imma", "share_of_atoms": 0.02, "formation_energy_eV_per_atom": -0.773, "structure_is_from": "OQMD"}], "energy_above_that_mixture_meV_per_atom": 41}, "structure": {"cell": {"a": 11.535, "b": 5.62, "c": 8.186, "beta": 126.81}, "sites": [["Ba", "4i", 0.2783, 0, 0.8309], ["Pd", "4i", 0.2543, 0, 0.3768], ["Pd", "8j", 0.0241, 0.2441, 0.3031], ["Pt", "2a", 0, 0, 0], ["P", "2d", 0, 0.5, 0.5]], "relaxed_in": "r²SCAN", "before_relaxation": {"source": "a calculated one from the Alexandria database", "space_group": "C2/m", "cell": {"a": 11.565, "b": 5.726, "c": 8.167, "beta": 126.02}, "sites": [["Ba", "4i", 0.2804, 0, 0.8341], ["Pd", "4i", 0.2549, 0, 0.3746], ["Pd", "8j", 0.0251, 0.2427, 0.3058], ["Pt", "2a", 0, 0, 0], ["P", "2d", 0, 0.5, 0.5]]}}, "notes_on_the_results": {"notes": ["The formation energy is relative to bcc Ba, fcc Pd (ferromagnetic in r²SCAN, unlike the real metal; the moments lower that metal by about 10 meV per Pd atom), fcc Pt and black P (measured enthalpies usually start from red P or else from white P, which lies higher).", "No lower state came from starting with parallel spins."]}, "run_times": {"relaxation_and_ground_state": ["The learned potential PET-MAD, first guess at the structure, which DFT may not use (10 atoms): 14 s on 4 vCPUs (AMD EPYC).", "r²SCAN single point, 2 runs (10 atoms): 17 s (45 k-points, spin-polarised) and 17 s (180 k-points, light settings) on 4 vCPUs (AMD EPYC).", "r²SCAN single point, 3 runs (10 atoms): from 9 s (180 k-points, spin-polarised, light settings) to 12 s (420 k-points) on 16 vCPUs (AMD EPYC), summing to 31 s.", "r²SCAN relaxation (10 atoms, 200 k-points, 5 steps): 13 s on 16 vCPUs (AMD EPYC).", "r²SCAN single point with band energies (10 atoms, 240 k-points, bands at 300 k-points): 26 s on 16 vCPUs (AMD EPYC).", "r²SCAN single point with density of states (10 atoms, 100 k-points, 800-point k-mesh for the density of states): 10 s on 16 vCPUs (AMD EPYC).", "r²SCAN+SOC single point with density of states (10 atoms, 100 k-points, 800-point k-mesh for the density of states): 55 s on 16 vCPUs (AMD EPYC).", "Together these used 39 vCPU-minutes."]}}